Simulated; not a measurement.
{"series": "Guests put into the same voids of amorphous Ru₇₂B₂₈, in which only the guest changes", "guest": "Mg", "host": "amorphous Ru₇₂B₂₈", "what": "One extra Mg atom, put in turn into each cell's roomiest void and the roomiest that lies 4.5 Å or more from that, and the lowest way that was found out of the place in which it comes to rest. That can be the site of a host atom, which it has pushed away. These are single hops, often uphill or with neighbours moving too, and not a path across the film.", "method": "Plane-wave PAW DFT in our DFT code, in neutral cells at the host's own lattice, with a Gaussian smearing of 0.1 eV and no vibrational terms. r²SCAN relaxed the atoms to about 0.025 eV/Å, and ran climbing-image elastic bands to 0.06, at the one k-point (¼, ¼, ¼) and without the program's default test that a top has only one unstable direction. Its energies are single points with a search for lower electronic states, on a shifted 2×2×2 mesh, with a smooth cutoff centred on 510 eV, and are extrapolated to no smearing. PBEsol and RPBE have the same structures, scaled to the host's volume in that functional, with no relaxation or search of their own, so a very low barrier can come out negative. They start from r²SCAN's state, or for a foreign guest from V to Ni afresh, with a moment on it.", "search": "The learned potential PET-MAD-S 1.6 let the guest fall, up to six times, to any lower state that it found within 2 Å or behind a barrier under 0.3 eV. It then pulled it in up to 16 directions until it rested in a well 2 Å or more away, and relaxed up to six of those paths. r²SCAN ran up to four of the lowest. From r²SCAN's start, another learned potential then made bands to up to 32 points around the guest, and r²SCAN ran up to three of the lowest. Where r²SCAN met a lower start, both searches proposed again from there, for up to six rounds in all. r²SCAN's lowest band from the last start that moves the guest 1.8 Å or more is given, with any that ends in a well preferred.", "definitions": "The solution energy is the cell's with the guest, less the host's and that of an atom of the guest's element. Where the host relaxed to a lower state once the guest was taken out, that state is the reference (host_settled_by_eV). The barrier is the path's top over its start, and the top over the element is the sum of those two. Any settling of the glass along the path counts in its top and end. Where the guest's resting place includes the chief moves of a still lower state, which the same cell reached once a guest was taken out in another run, that one is the reference (host_settled_in_another_run_by_eV). An element's reference is its crystal, relaxed in each functional: hexagonal close-packed Mg. A rate is (kT/h) exp(−barrier/kT), with that prefactor assumed, for a guest that is already at the start. It ignores the hop back, and so is no rate of diffusion. Neighbours lie within 0.45 Å of the sum of the two covalent radii. Charges and volumes are Bader's, and are null where the program warned of unstable basins at or beside the guest, and for Be, whose charges proved erratic. Moments are Hirshfeld's, and in a host that is otherwise no magnet a small one on the cell alone may be an artefact. atoms_near lists those within 3.6 Å of the guest, by their x, y and z from it in Å. band is at the one k-point, and gives each image's distance of the guest from its start in Å, and its energy in eV. Of the other bands, an unfinished one was usually stopped as too high, so its top is no saddle, and one to no well ends under 0.05 eV below its top. band's_warnings are the program's own codes. estimated_change_at_a_relaxed_volume_eV comes from the pressures and the bulk modulus, and isn't included in any value.", "lab_check": "This missed its check. In 16 scored cases in Pd–Cu–Si and Fe–Ni–B glasses, the main method's mean barrier was on average 58% from the measured activation energy of diffusion (as tabulated by Faupel et al., Rev. Mod. Phys., 2003), and too low in all, where our mark was 25%. So these single hops' barriers and rates shouldn't be taken for those of long-range diffusion. Changes between guests in one glass were off by a mean of 0.84 eV, or 95% of their measured size, and 29 of the 45 over 0.3 eV had the right sign. No solution energy was checked.", "known_errors": "Sites differ, so in nitrides and carbides a case's mean solution energy has a standard error of about 0.24 eV (34% of its typical size), and its mean barrier one of 0.23 eV (18%). In other hosts those are 0.16 eV (26%) and 0.18 eV (16%). A missed path leaves a barrier too high, and a missed site leaves a solution energy too high and usually its barrier too low. A settling of the glass that no run exposed counts as binding, and leaves a solution energy too low. The later rounds of the search lowered the first round's top by over 0.1 eV in 161 of 791 voids. In 5% of hops the motion across the top is chiefly the host's, so the barrier of the guest's own step may differ. In 15 cases, a search twice as hard from another seed moved 90 solution energies by a mean of 0.24 eV (31% of their mean size): 22 down and 14 up by over 0.1 eV, and at worst by 2.0. It moved 88 barriers by a mean of 0.29 eV (22% of their mean size): 22 down and 24 up by over 0.1 eV, and at worst by 2.5. It moved those 15 cases' mean barriers by a mean of 0.16 eV (12% of their mean size). Going from the one k-point to the mesh moved 1309 barriers of voids and vacancies by a mean of 0.05 eV (5% of their mean size), and a 3×3×3 mesh then moved 16 voids' barriers by a mean of 0.02 eV (1% of their mean size). VASP's r²SCAN, on the same structures, differed from 23 barriers by a mean of 0.005 eV (0.5% of their mean size). The test of a top's order left 13 voids' barriers unchanged, 12 of them in metallic glasses. Three more, in trial cells of nitrides, gave no comparison, as the repeat found a lower start. No larger cell was tried.", "the_host": {"cells": "3 periodic cells with no surface, chosen from four or five for a low energy and no strong Bragg peak, though so small a cell can be partly ordered or demixed. Learned potentials quenched them from the melt (NEP89, under 1 GPa, at about 10, 40 and 600 K/ps). The learned PET-MAD-S 1.6 annealed each briefly and kept whichever of 270 or more local disturbances, swaps of unlike atoms among them, lowered it, and r²SCAN relaxed it to about zero stress. Such a glass can still settle further, and a deposited film can be more porous, less pure or crystalline.", "atoms_in_a_cell": {"B": 30, "Ru": 78}, "in_r²SCAN_without_spin": {"density_g_cm3": 10.73, "one_cell's_rough_bulk_modulus_GPa": 310, "states_at_the_Fermi_level_per_eV_and_atom": 0.76, "mean_Bader_charges_e": {"B": -0.12, "Ru": 0.05}}}, "over_the_voids": {"solution_energy_eV": {"count": 6, "mean": {"r²SCAN": 0.72, "PBEsol": 0.83, "RPBE": 0.73}, "r²SCAN's_range": [0.22, 1.32], "r²SCAN's_standard_error": 0.16, "methods'_agreement_beyond_0.05_eV": {"on_each_member's_sign": {"agree": 6, "disagree": 0}, "on_each_pair's_order": {"agree": 13, "disagree": 1, "too_close_to_tell": 1}}}, "barrier_eV": {"count": 6, "mean": {"r²SCAN": 2.04, "PBEsol": 2.17, "RPBE": 1.94}, "r²SCAN's_range": [1.08, 3.06], "r²SCAN's_standard_error": 0.28, "methods'_agreement_beyond_0.05_eV": {"on_each_member's_sign": {"agree": 6, "disagree": 0}, "on_each_pair's_order": {"agree": 15, "disagree": 0}}}, "top_over_the_element_eV": {"count": 6, "mean": {"r²SCAN": 2.76, "PBEsol": 3.01, "RPBE": 2.68}, "r²SCAN's_range": [2.4, 3.4], "r²SCAN's_standard_error": 0.17, "methods'_agreement_beyond_0.05_eV": {"on_each_member's_sign": {"agree": 6, "disagree": 0}, "on_each_pair's_order": {"agree": 11, "disagree": 1, "too_close_to_tell": 3}}}}, "voids": [{"cell": 1, "solution_energy_eV": {"r²SCAN": 0.85, "PBEsol": 1.07, "RPBE": 0.88}, "barrier_eV": {"r²SCAN": 2.28, "PBEsol": 2.18, "RPBE": 2.13}, "top_over_the_element_eV": {"r²SCAN": 3.14, "PBEsol": 3.25, "RPBE": 3.02}, "end_over_start_eV": {"r²SCAN": 0.16, "PBEsol": 0.1, "RPBE": 0.11}, "log10_of_the_hop's_rate_per_s": {"100 °C": {"r²SCAN": -17.9, "PBEsol": -16.6, "RPBE": -15.9, "spread": 2.0}, "400 °C": {"r²SCAN": -3.9, "PBEsol": -3.2, "RPBE": -2.8, "spread": 1.1}}, "in_r²SCAN": {"start's_distance_from_the_void_Å": 0.9, "at_the_start": {"neighbours": {"B": {"count": 1, "shortest_Å": 2.25, "mean_Å": 2.25}, "Ru": {"count": 10, "shortest_Å": 2.62, "mean_Å": 2.79}}, "charge_e": 1.59, "volume_Å³": 5.1, "moment_μB": 0.0}, "host_atoms_displaced_over_1_Å_at_the_start": {"B": 2, "Ru": 4}, "rise_in_the_cell's_pressure_on_insertion_GPa": 4.72, "estimated_change_at_a_relaxed_volume_eV": {"solution_energy": -0.27, "barrier": 0.03}, "at_the_top": {"neighbours": {"B": {"count": 1, "shortest_Å": 2.45, "mean_Å": 2.45}, "Ru": {"count": 11, "shortest_Å": 2.41, "mean_Å": 2.82}}, "charge_e": 1.59, "volume_Å³": 4.8, "moment_μB": 0.0, "atoms_near": "Ru 1.52 -0.91 -1.63; B -0.30 0.21 -2.42; Ru -1.14 1.11 1.88; Ru -1.46 -1.48 1.67; Ru -1.36 1.89 -1.32; Ru 2.26 0.91 1.16; B -1.93 -1.64 -0.97; Ru -0.12 -2.73 -0.27; Ru -2.77 0.03 0.10; Ru 0.55 2.78 0.30; B 2.49 1.82 -0.87; Ru 0.67 -0.15 3.14; Ru 1.50 -2.40 1.64; Ru 1.12 1.84 -2.46; B -1.52 2.80 0.74; Ru -0.45 -2.07 -2.76; Ru -2.38 -0.16 -2.63"}, "moving_most_across_the_top": "B, 4.0 Å from the guest", "at_the_end": {"neighbours": {"B": {"count": 3, "shortest_Å": 2.38, "mean_Å": 2.5}, "Ru": {"count": 10, "shortest_Å": 2.51, "mean_Å": 2.84}}, "charge_e": 1.63, "volume_Å³": 5.0, "moment_μB": 0.0}, "jump_Å": 2.51, "neighbours_left_behind": 7, "other_atoms_that_moved_over_1_Å": ["Ru 2.6", "B 1.1"], "band": [[0.0, 0.0], [0.5, 0.18], [0.7, 0.63], [1.1, 1.5], [1.5, 1.13], [1.6, 1.07], [1.7, 1.01], [2.0], [2.1, 1.63], [2.3, 2.33], [2.6, 1.84], [2.6, 0.91], [2.5, 0.07]], "other_bands'_tops_eV": ["2.54 (unfinished)", "3.23 (unfinished)", "3.97 (unfinished)"], "moved_with_spin": false, "rise_in_the_cell's_pressure_from_start_to_top_GPa": -0.28}}, {"cell": 1, "solution_energy_eV": {"r²SCAN": 0.7, "PBEsol": 0.9, "RPBE": 0.7}, "barrier_eV": {"r²SCAN": 1.9, "PBEsol": 2.04, "RPBE": 1.82}, "top_over_the_element_eV": {"r²SCAN": 2.6, "PBEsol": 2.94, "RPBE": 2.52}, "end_over_start_eV": {"r²SCAN": 1.59, "PBEsol": 1.83, "RPBE": 1.66}, "log10_of_the_hop's_rate_per_s": {"100 °C": {"r²SCAN": -12.7, "PBEsol": -14.7, "RPBE": -11.7, "spread": 3.0}, "400 °C": {"r²SCAN": -1.1, "PBEsol": -2.1, "RPBE": -0.5, "spread": 1.6}}, "in_r²SCAN": {"start's_distance_from_the_void_Å": 1.0, "at_the_start": {"neighbours": {"B": {"count": 1, "shortest_Å": 2.5, "mean_Å": 2.5}, "Ru": {"count": 11, "shortest_Å": 2.56, "mean_Å": 2.81}}, "charge_e": 1.61, "volume_Å³": 4.9, "moment_μB": 0.0, "atoms_near": "B -0.77 -2.03 -1.24; Ru 1.08 -1.20 -1.99; Ru 2.04 1.16 1.06; Ru 0.60 -2.49 0.45; Ru -1.04 0.94 2.21; Ru -2.18 1.51 -0.24; Ru -1.75 -0.38 -2.14; Ru 0.02 2.80 0.44; Ru -2.44 -1.54 0.26; B 1.84 2.19 -0.66; Ru 0.42 1.82 -2.28; Ru 1.46 -0.95 2.50; B 1.00 1.35 2.84; Ru -0.98 -1.87 2.56; Ru 3.02 -1.37 0.29; B -1.63 1.82 -2.27; Ru 2.87 0.56 -1.64; B -2.62 -0.62 2.21"}, "host_atoms_displaced_over_1_Å_at_the_start": {"B": 1, "Ru": 1}, "rise_in_the_cell's_pressure_on_insertion_GPa": 4.0, "estimated_change_at_a_relaxed_volume_eV": {"solution_energy": -0.2, "barrier": -0.18}, "at_the_top": {"neighbours": {"B": {"count": 1, "shortest_Å": 2.44, "mean_Å": 2.44}, "Ru": {"count": 9, "shortest_Å": 2.49, "mean_Å": 2.78}}, "charge_e": 1.6, "volume_Å³": 5.1, "moment_μB": 0.0, "atoms_near": "B -0.01 0.74 -2.33; Ru 0.85 -0.14 2.34; Ru -1.91 0.72 -1.44; Ru 1.71 1.93 0.46; Ru -0.60 -1.45 -2.20; Ru 1.98 -1.45 -1.19; B -1.05 -1.40 2.10; Ru -1.04 -2.62 0.29; B -2.29 -1.42 -1.04; Ru -2.72 -0.47 0.96; Ru -1.36 1.70 2.17; Ru 0.12 2.78 -1.49; B 0.71 2.02 2.34; B 0.49 -2.96 -1.22; Ru 2.09 1.04 -2.38; Ru 3.24 -0.18 0.87; Ru -2.38 2.40 0.10"}, "moving_most_across_the_top": "the guest", "at_the_end": {"neighbours": {"B": {"count": 2, "shortest_Å": 2.41, "mean_Å": 2.43}, "Ru": {"count": 11, "shortest_Å": 2.49, "mean_Å": 2.79}}, "charge_e": 1.61, "volume_Å³": 4.6, "moment_μB": 0.0}, "jump_Å": 2.06, "neighbours_left_behind": 5, "other_atoms_that_moved_over_1_Å": ["Ru 1.9", "Ru 1.7", "Ru 1.1", "Ru 1.0"], "band": [[0.0, 0.0], [0.1, 0.23], [0.4, 0.41], [0.5, 0.59], [0.7, 1.03], [1.1, 1.38], [1.4, 1.61], [1.8, 1.85], [2.1, 1.8], [2.1, 1.72], [2.1, 1.55]], "other_bands'_tops_eV": ["2.04 (unfinished)", "2.09 (unfinished)", "2.81 (unfinished)", "2.89 (unfinished)"], "moved_with_spin": false, "rise_in_the_cell's_pressure_from_start_to_top_GPa": 1.53}}, {"cell": 2, "took_the_site_of_a_host_atom": "Ru", "solution_energy_eV": {"r²SCAN": 1.32, "PBEsol": 1.45, "RPBE": 1.38}, "barrier_eV": {"r²SCAN": 1.08, "PBEsol": 1.24, "RPBE": 1.04}, "top_over_the_element_eV": {"r²SCAN": 2.4, "PBEsol": 2.69, "RPBE": 2.42}, "end_over_start_eV": {"r²SCAN": 0.66, "PBEsol": 0.65, "RPBE": 0.63}, "log10_of_the_hop's_rate_per_s": {"100 °C": {"r²SCAN": -1.7, "PBEsol": -3.9, "RPBE": -1.2, "spread": 2.7}, "400 °C": {"r²SCAN": 5.0, "PBEsol": 3.8, "RPBE": 5.3, "spread": 1.5}}, "in_r²SCAN": {"start's_distance_from_the_void_Å": 1.5, "at_the_start": {"neighbours": {"B": {"count": 2, "shortest_Å": 2.4, "mean_Å": 2.42}, "Ru": {"count": 10, "shortest_Å": 2.47, "mean_Å": 2.75}}, "charge_e": 1.61, "volume_Å³": 4.7, "moment_μB": 0.0, "atoms_near": "B 1.80 -0.33 -1.56; B 2.40 0.36 0.01; Ru -1.37 -1.36 -1.53; Ru -1.47 1.09 1.72; Ru 1.43 1.66 1.38; Ru 1.88 -1.17 1.59; Ru 0.24 -2.78 0.02; Ru 1.65 1.77 -1.50; Ru -2.19 -1.57 0.96; B -0.68 1.84 -2.08; Ru 0.08 0.10 -2.87; Ru -0.49 2.85 -0.25; Ru -2.52 0.97 -1.11; B -0.06 -2.17 2.03; B -2.48 2.43 0.56; Ru 1.33 -2.22 -2.40; Ru 0.02 -0.65 3.52"}, "host_atoms_displaced_over_1_Å_at_the_start": {"B": 2, "Ru": 2}, "rise_in_the_cell's_pressure_on_insertion_GPa": 4.28, "estimated_change_at_a_relaxed_volume_eV": {"solution_energy": -0.22, "barrier": -0.05}, "at_the_top": {"neighbours": {"B": {"count": 3, "shortest_Å": 2.36, "mean_Å": 2.41}, "Ru": {"count": 9, "shortest_Å": 2.41, "mean_Å": 2.7}}, "charge_e": 1.6, "volume_Å³": 4.5, "moment_μB": 0.0, "atoms_near": "B 0.44 -2.22 0.64; Ru -1.76 1.62 0.29; B 1.55 -0.48 -1.79; B 0.29 2.30 0.84; Ru 1.91 1.66 -0.19; Ru 0.39 -0.87 2.35; Ru 2.31 -1.03 0.20; Ru -0.46 -0.23 -2.53; Ru -2.05 -1.51 -0.49; Ru 0.60 -2.51 -1.45; Ru -2.23 -0.30 1.94; B -1.25 -2.23 1.64; Ru -0.29 2.79 -1.57; Ru 2.62 0.60 2.25"}, "moving_most_across_the_top": "Ru, 2.6 Å from the guest", "at_the_end": {"neighbours": {"B": {"count": 2, "shortest_Å": 2.46, "mean_Å": 2.54}, "Ru": {"count": 11, "shortest_Å": 2.38, "mean_Å": 2.74}}, "charge_e": 1.59, "volume_Å³": 4.5, "moment_μB": 0.0}, "jump_Å": 2.52, "neighbours_left_behind": 7, "other_atoms_that_moved_over_1_Å": ["Ru 2.1", "Ru 1.7", "Ru 1.2", "Ru 1.2", "B 1.1", "Ru 1.1", "B 1.0"], "band": [[0.0, 0.0], [0.1, 0.25], [0.3, 0.51], [0.6, 1.0], [0.7, 0.98], [1.2, 1.16], [1.5], [1.8, 1.3], [2.2, 1.26], [2.4, 1.02], [2.5, 0.8]], "other_bands'_tops_eV": ["1.34", "1.70 (unfinished)", "1.97 (unfinished)", "1.99 (unfinished)", "3.30 (unfinished)"], "moved_with_spin": false, "rise_in_the_cell's_pressure_from_start_to_top_GPa": 0.47}}, {"cell": 2, "took_the_site_of_a_host_atom": "Ru", "solution_energy_eV": {"r²SCAN": 0.88, "PBEsol": 1.1, "RPBE": 0.88}, "barrier_eV": {"r²SCAN": 1.53, "PBEsol": 1.65, "RPBE": 1.51}, "top_over_the_element_eV": {"r²SCAN": 2.41, "PBEsol": 2.76, "RPBE": 2.39}, "end_over_start_eV": {"r²SCAN": 1.24, "PBEsol": 1.26, "RPBE": 1.28}, "log10_of_the_hop's_rate_per_s": {"100 °C": {"r²SCAN": -7.8, "PBEsol": -9.4, "RPBE": -7.5, "spread": 1.9}, "400 °C": {"r²SCAN": 1.7, "PBEsol": 0.8, "RPBE": 1.8, "spread": 1.0}}, "in_r²SCAN": {"start's_distance_from_the_void_Å": 2.2, "at_the_start": {"neighbours": {"B": {"count": 2, "shortest_Å": 2.51, "mean_Å": 2.54}, "Ru": {"count": 10, "shortest_Å": 2.56, "mean_Å": 2.85}}, "charge_e": 1.61, "volume_Å³": 5.2, "moment_μB": 0.0, "atoms_near": "B -0.71 -2.40 0.18; Ru 1.11 0.96 2.10; B 0.48 1.22 -2.21; Ru 0.26 -1.95 -1.67; Ru -1.96 1.75 0.44; Ru -1.53 0.36 -2.25; Ru 2.80 -0.30 0.83; Ru 0.56 2.84 0.59; Ru 0.10 -1.99 2.22; Ru 2.39 0.31 -1.77; Ru -2.32 -1.47 1.27; Ru -1.38 0.37 2.73; Ru -0.81 2.86 -1.65; B 2.23 -2.31 1.33; Ru -2.45 -2.25 -1.18"}, "host_atoms_displaced_over_1_Å_at_the_start": {"B": 6, "Ru": 2}, "rise_in_the_cell's_pressure_on_insertion_GPa": 4.67, "estimated_change_at_a_relaxed_volume_eV": {"solution_energy": -0.27, "barrier": -0.07}, "at_the_top": {"neighbours": {"B": {"count": 2, "shortest_Å": 2.51, "mean_Å": 2.54}, "Ru": {"count": 10, "shortest_Å": 2.47, "mean_Å": 2.76}}, "charge_e": 1.6, "volume_Å³": 4.9, "moment_μB": 0.0, "atoms_near": "Ru 0.98 -0.74 -2.14; Ru -0.78 2.37 0.07; B -0.18 -2.19 -1.20; B 1.03 2.07 -1.14; Ru 0.73 -1.08 2.25; Ru -1.65 -1.53 1.41; Ru -0.87 1.11 2.36; Ru 1.42 -2.40 0.06; Ru -1.91 -1.03 -1.78; Ru 1.38 2.00 1.48; Ru -0.81 1.44 -2.46; B -2.65 0.52 1.47; B 2.72 -1.18 1.08; Ru 3.12 0.78 0.42; Ru -3.09 1.28 -0.56; B -0.63 -0.46 -3.43"}, "moving_most_across_the_top": "the guest", "at_the_end": {"neighbours": {"B": {"count": 3, "shortest_Å": 2.2, "mean_Å": 2.32}, "Ru": {"count": 9, "shortest_Å": 2.51, "mean_Å": 2.7}}, "charge_e": 1.61, "volume_Å³": 4.5, "moment_μB": 0.0}, "jump_Å": 3.39, "neighbours_left_behind": 8, "other_atoms_that_moved_over_1_Å": ["Ru 3.1", "B 1.9", "Ru 1.6", "B 1.2", "Ru 1.1"], "band": [[0.0, 0.0], [0.2, 0.45], [0.5, 0.5], [0.7, 1.07], [0.9, 1.13], [1.3, 1.4], [1.6, 0.98], [2.4, 0.28], [2.6, 0.19], [3.1, 1.28], [3.4, 1.21]], "band's_warnings": ["neb_end_point"], "other_bands'_tops_eV": ["2.78 (unfinished)"], "moved_with_spin": false, "rise_in_the_cell's_pressure_from_start_to_top_GPa": 0.53}}, {"cell": 3, "doubts": ["Some of these results are doubtful; see the notes after them."], "solution_energy_eV": {"r²SCAN": 0.22, "PBEsol": 0.38, "RPBE": 0.26}, "barrier_eV": {"r²SCAN": 2.37, "PBEsol": 2.32, "RPBE": 2.19}, "top_over_the_element_eV": {"r²SCAN": 2.59, "PBEsol": 2.7, "RPBE": 2.45}, "end_over_start_eV": {"r²SCAN": 1.71, "PBEsol": 1.66, "RPBE": 1.54}, "log10_of_the_hop's_rate_per_s": {"100 °C": {"r²SCAN": -19.2, "PBEsol": -18.4, "RPBE": -16.7, "spread": 2.5}, "400 °C": {"r²SCAN": -4.6, "PBEsol": -4.2, "RPBE": -3.2, "spread": 1.4}}, "in_r²SCAN": {"start's_distance_from_the_void_Å": 1.4, "at_the_start": {"neighbours": {"B": {"count": 4, "shortest_Å": 2.33, "mean_Å": 2.55}, "Ru": {"count": 11, "shortest_Å": 2.52, "mean_Å": 2.9}}, "charge_e": 1.63, "volume_Å³": 5.0, "moment_μB": 0.0, "atoms_near": "B 1.88 1.21 -0.67; Ru 0.44 -0.66 2.39; B -2.54 0.34 -0.12; Ru -1.42 1.55 -1.49; B -1.73 1.83 0.67; Ru -1.92 -1.60 -1.01; B 0.11 -2.57 -0.81; Ru 1.83 -1.37 -1.56; Ru 2.75 -0.14 0.64; Ru 0.86 1.04 -2.60; Ru -1.01 -2.56 1.18; B -2.63 -1.19 0.94; Ru 1.61 -2.50 0.85; Ru 1.58 2.06 1.75; Ru -0.94 1.45 2.66; Ru 0.83 3.04 -0.77; Ru -1.21 -0.60 -3.24"}, "host_atoms_displaced_over_1_Å_at_the_start": {"B": 3, "Ru": 1}, "rise_in_the_cell's_pressure_on_insertion_GPa": 3.85, "estimated_change_at_a_relaxed_volume_eV": {"solution_energy": -0.21, "barrier": -0.02}, "at_the_top": {"neighbours": {"B": {"count": 3, "shortest_Å": 2.21, "mean_Å": 2.33}, "Ru": {"count": 12, "shortest_Å": 2.58, "mean_Å": 2.94}}, "charge_e": 1.63, "volume_Å³": 4.8, "moment_μB": 0.0, "atoms_near": "B -1.53 -1.25 0.99; B -1.37 0.28 1.86; B 2.42 -0.16 0.18; Ru 1.72 1.92 -0.07; Ru 1.73 -0.12 -1.92; Ru -0.75 0.23 -2.51; Ru 0.85 -1.77 1.84; B 0.74 1.79 -2.02; Ru -0.92 2.63 -0.64; Ru -2.69 -0.95 -0.80; Ru 0.03 2.28 1.98; Ru -0.91 -2.93 -0.08; Ru 1.88 -2.41 -0.58; Ru -2.94 1.19 0.56; Ru 2.19 0.72 2.31; Ru -0.12 -2.28 -2.39; Ru -0.04 0.11 3.48"}, "moving_most_across_the_top": "B, 2.2 Å from the guest", "at_the_end": {"neighbours": {"B": {"count": 4, "shortest_Å": 2.26, "mean_Å": 2.49}, "Ru": {"count": 12, "shortest_Å": 2.52, "mean_Å": 2.95}}, "charge_e": 1.64, "volume_Å³": 5.0, "moment_μB": 0.0}, "jump_Å": 2.1, "neighbours_left_behind": 6, "other_atoms_that_moved_over_1_Å": ["Ru 2.6", "B 1.7", "Ru 1.5"], "band": [[0.0, 0.0], [0.4, 0.28], [0.9, 0.84], [1.3, 0.81], [1.4, 1.67], [1.5, 1.68], [1.6, 1.91], [1.7, 2.15], [1.9, 1.62], [1.9, 1.44], [2.1, 1.46]], "band's_warnings": ["neb_end_point"], "other_bands'_tops_eV": ["2.21", "1.04 (to no well)", "3.13 (unfinished)", "3.46 (unfinished)"], "proposed_paths_that_gave_no_band": 1, "moved_with_spin": false, "rise_in_the_cell's_pressure_from_start_to_top_GPa": 0.22}, "notes_on_the_results": {"doubts": ["The motion across the top is chiefly that of other atoms, so the barrier of the hopping atom's own step may differ."]}}, {"cell": 3, "solution_energy_eV": {"r²SCAN": 0.33, "PBEsol": 0.1, "RPBE": 0.29}, "barrier_eV": {"r²SCAN": 3.06, "PBEsol": 3.59, "RPBE": 2.97}, "top_over_the_element_eV": {"r²SCAN": 3.4, "PBEsol": 3.7, "RPBE": 3.26}, "end_over_start_eV": {"r²SCAN": 2.31, "PBEsol": 2.74, "RPBE": 2.3}, "log10_of_the_hop's_rate_per_s": {"100 °C": {"r²SCAN": -28.5, "PBEsol": -35.7, "RPBE": -27.3, "spread": 8.4}, "400 °C": {"r²SCAN": -9.8, "PBEsol": -13.8, "RPBE": -9.1, "spread": 4.7}}, "host_settled_in_another_run_by_eV": {"r²SCAN": 0.17}, "in_r²SCAN": {"start's_distance_from_the_void_Å": 1.0, "at_the_start": {"neighbours": {"B": {"count": 2, "shortest_Å": 2.33, "mean_Å": 2.49}, "Ru": {"count": 12, "shortest_Å": 2.6, "mean_Å": 2.82}}, "charge_e": 1.61, "volume_Å³": 4.8, "moment_μB": 0.0}, "host_atoms_displaced_over_1_Å_at_the_start": {"B": 5, "Ru": 1}, "rise_in_the_cell's_pressure_on_insertion_GPa": 2.33, "estimated_change_at_a_relaxed_volume_eV": {"solution_energy": -0.11, "barrier": -0.43}, "at_the_top": {"neighbours": {"B": {"count": 1, "shortest_Å": 2.41, "mean_Å": 2.41}, "Ru": {"count": 10, "shortest_Å": 2.48, "mean_Å": 2.82}}, "charge_e": 1.59, "volume_Å³": 5.2, "moment_μB": 0.0, "atoms_near": "B 1.62 -1.08 -1.42; Ru -1.27 -0.75 1.99; Ru -2.49 0.55 -0.07; Ru 1.46 1.29 -1.68; Ru 2.48 -0.48 0.51; Ru -1.06 0.50 -2.45; B -2.12 -1.05 -1.36; Ru 2.01 2.00 0.84; Ru 0.76 0.83 2.78; Ru 1.31 -2.70 -0.11; Ru -0.99 2.72 -1.16; Ru -0.64 -2.13 -2.35; B 1.07 3.09 -0.67; B -1.08 -2.77 1.89; Ru 1.06 -2.27 2.52; Ru -2.68 -2.30 0.44"}, "moving_most_across_the_top": "the guest", "at_the_end": {"neighbours": {"B": {"count": 4, "shortest_Å": 2.37, "mean_Å": 2.47}, "Ru": {"count": 11, "shortest_Å": 2.53, "mean_Å": 2.83}}, "charge_e": 1.62, "volume_Å³": 4.7, "moment_μB": 0.0}, "jump_Å": 4.27, "neighbours_left_behind": 11, "other_atoms_that_moved_over_1_Å": ["Ru 1.9", "Ru 1.5", "B 1.3", "B 1.1"], "band": [[0.0, 0.0], [0.3, 0.03], [0.6, 0.29], [0.8, 1.09], [0.9, 1.3], [1.7, 1.74], [2.3, 2.37], [2.4, 2.95], [3.1, 3.01], [4.2, 2.22], [4.3, 2.1]], "other_bands'_tops_eV": ["3.03", "2.39 (to no well)", "3.25 (unfinished)", "3.37 (unfinished)"], "moved_with_spin": false, "rise_in_the_cell's_pressure_from_start_to_top_GPa": 3.48}}], "run_times": ["a search for paths on the learned potential PET-MAD-S 1.6 (109 atoms): 6,759 s on 16 vCPUs (Intel Xeon).", "r²SCAN relaxations and elastic bands in our DFT code, for a guest in a void, 14 runs (109 atoms): 44 to 192 s each on one H100.", "searches for saddles and their ends with a learned potential, and not DFT, 6 runs (109 atoms): 59 to 82 s each on one shared H100.", "a search for paths on the learned potential PET-MAD-S 1.6, 3 runs (109 atoms): 2,760 to 4,277 s each on 4 vCPUs (AMD EPYC).", "searches for lower electronic states, and single points in r²SCAN, PBEsol and RPBE, in our DFT code, 7 runs (108 to 109 atoms): 31 to 94 s each on one H100.", "r²SCAN relaxation of an element's crystal in our DFT code (2 atoms): 7 s on 8 vCPUs (AMD EPYC).", "PBEsol relaxation of an element's crystal in our DFT code (2 atoms): 6 s on 8 vCPUs (AMD EPYC).", "RPBE relaxation of an element's crystal in our DFT code (2 atoms): 7 s on 8 vCPUs (AMD EPYC).", "searches for lower electronic states, and single points in r²SCAN, PBEsol and RPBE, in our DFT code, 2 runs (108 atoms): 33 to 41 s each on one H200."]}